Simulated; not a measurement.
{"formula": "Mg3WO6", "space_group": "R-3", "property": "point defect", "of": {"defect": "interstitial H"}, "method": {"name": "HSE06 supercell at one k-point, with the atoms held where r²SCAN left them after a search in PBEsol, and corrected for its size", "program": "VASP 6.6.1, with our DFT code for the band gap and the permittivities, and pydefect 0.10.1 for the correction"}, "notes": ["Charges from +1 to −1 were calculated, in a supercell of 80 atoms whose images lie 10.2 Å apart. There, at one mean-value k-point, away from Γ, VASP relaxed twelve defect structures with PBEsol, and then, with r²SCAN, the best at each charge that the defect held. A relaxation stops, often at its first step in the second functional, once it is predicted to gain under 4 meV more in the first or 8 meV in the second, and that gain is counted. One that runs out of steps may have up to 50 meV left. The size correction (after Kumagai and Oba) uses a static permittivity of 15 to 22 by axis.", "Only its likeliest places were calculated, so a lower one may have been missed. Only the nearest neighbours are listed, so longer bonds may be left out.", "The remaining notes are on the crystal's structure and ground state.", "In a wide-gap oxide of Ti, V, Nb, Ta, Mo or W, the gap in r²SCAN is typically 0 to 15% below the measured edge of absorption, by our tests.", "With spin–orbit coupling a gap in r²SCAN is usually too narrow, so it needn't be nearer the real one than the gap without."], "caution": "Some of these results are doubtful; see the notes after them.", "structure": {"cell": {"a": 8.619, "c": 10.155}, "sites": [["Mg", "18f", 0.0423, 0.2698, 0.2075], ["W", "3a", 0, 0, 0], ["W", "3b", 0, 0, 0.5], ["O", "18f", 0.0211, 0.1862, 0.8859], ["O", "18f", 0.0248, 0.1979, 0.3974]], "relaxed_in": "r²SCAN", "starting_structure": "a calculated one from the Alexandria database"}, "values": {"host_band_gap_eV": 4.81, "stable_charges": [1, 0, -1], "transition_levels": [{"charges": "+1/0", "above_valence_band_eV": 4.07, "below_conduction_band_eV": 0.74}, {"charges": "0/-1", "above_valence_band_eV": 4.3, "below_conduction_band_eV": 0.51}]}, "ground_state": {"method": "r²SCAN", "program": "our DFT code", "energy_above_hull_meV_per_atom": 33, "magnetic_order": "none"}, "notes_on_the_results": {"notes": ["VASP then ran HSE06 on three of the defect's structures and on the perfect cell, with the atoms held. Those are the states that were stable in r²SCAN or might become so, and the hybrid hasn't tested any other charge. The valence-band top is the perfect cell's highest level, moved by r²SCAN's step from its k-point to the true top, and the gap of 4.8 eV is HSE06's by our DFT code. These values leave out spin–orbit coupling, which narrows the ground state's gap by 0.10 eV.", "As the Fermi level rises through the gap, the defect's charge goes from +1 to 0, then −1. (+1/0) lies 4.07 eV above the valence-band top and 0.74 eV below the conduction-band bottom. (0/−1) lies 4.30 eV above the valence-band top and 0.51 eV below the conduction-band bottom.", "Counting from the valence-band top, the study from r²SCAN's energies, in the same gap, has (+1/0) at 3.64 eV; (0/−1) unsettled at 4.62 eV. That study's energy at a charge of 0 isn't plain r²SCAN's, whose self-interaction tends to spread a carrier. The trapped electron's energy is taken from its orbital, as calculated in the same structure without that carrier.", "At a charge of +1, it has 1 O at 0.98 Å. At a charge of 0, with one unpaired electron and 83% of the atoms' spin on one W, it has 1 O at 0.97 Å. At a charge of −1, it has 1 W at 1.69 Å.", "With self-interaction taken out, the study in r²SCAN traps an electron 1.17 eV from the conduction-band bottom, at a charge of 0. Methods can differ by half an eV or more on such a carrier, even on one structure.", "The charge 0 is stable by only 0.11 eV, which is within this method's error, so it may not be stable at all. In the study in r²SCAN, the last electron at a charge of −1 is bound hardly more deeply, if at all, than one that traps itself in the perfect crystal, which gains 0.83 eV with its self-interaction avoided. So it may belong or pass to the host, and that charge may not be stable. In such a compound of W, HSE06's gap may be too wide as well as too narrow, and the levels' depths err with it."], "on_the_method": {"known_error": "This sort of defect wasn't checked systematically, but donors' levels deeper than 0.1 eV were 0.3 eV from measured ones on average, and anion vacancies' 0.5 eV."}}, "run_times": {"this_property": ["Our DFT code, r²SCAN single point (20 atoms, 54 k-points): 12 s on 4 vCPUs (AMD EPYC).", "Our DFT code, HSE06 single point with band energies (20 atoms, 3×3×3 k-mesh, bands at 5 k-points): 60 s on 16 vCPUs (AMD EPYC).", "Our DFT code, r²SCAN single point with band energies (20 atoms, 108 k-points, bands at 4 k-points): 12 s on 4 vCPUs (AMD EPYC).", "Our DFT code, r²SCAN DFPT Γ-point phonons, permittivity and Born charges with their ground state (20 atoms, 54 k-points, further k-points of its own for the field's response): 34 s on 16 vCPUs (AMD EPYC).", "pydefect, finite-size charge corrections, 21 runs: 2 to 4 s each on 4 vCPUs (Intel Xeon), summing to 47 s.", "Its runs, timed or not, include those on the perfect crystal, and the semilocal search for the defect's structures."]}}